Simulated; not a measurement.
{"formula": "Cu2Al2TeS3", "space_group": "C2", "property": "Seebeck coefficient against doping and temperature", "of": {"carriers": "electrons"}, "method": {"name": "Boltzmann equation at a constant relaxation time, on r²SCAN's bands with spin–orbit coupling", "program": "The DFT code and BoltzTraP2 26.3.1", "known_error": "In our only tests with gaps over 1 eV in r²SCAN, on three oxides and TiCoSb, whose gaps reach 2.2 eV, it fell short of all 14 measured coefficients, typically by a third."}, "notes": ["BoltzTraP2 interpolated the bands from 252 k-points that symmetry leaves distinct, and misses further points near the edges by about 1 meV.", "Each mass is that of one parabolic band with as many electrons and the same conductivity or Seebeck coefficient.", "The values without an axis are for grains of all orientations side by side. In so low a symmetry the axes are the conductivity's principal ones, which are found anew at each doping and temperature.", "While one sign of carrier conducts, the coefficient depends on how the relaxation time changes with energy, and not on its length. The second set of values has scattering in proportion to the density of states, which in doped crystals missed measurements by more, nearly always falling short, and sometimes had the wrong sign.", "Doping only moves the Fermi level in the static crystal's bands, which is crude at 10²¹ per cm³. Phonon drag and polarons are left out, and whether the crystal can be so doped or so heated isn't calculated.", "The remaining notes are on the crystal's structure and ground state.", "r²SCAN puts Cu's and Ag's filled d levels too high, so such a compound's gap is typically 0.6 to 1.1 eV too narrow, and can close."], "caution": "Some of these results are doubtful; see the notes after them.", "structure": {"cell": {"a": 12.073, "b": 5.477, "c": 5.485, "beta": 116.09}, "sites": [["Cu", "4c", 0.1373, 0, 0.8612], ["Al", "4c", 0.1321, 0.5441, 0.4006], ["Te", "2a", 0, 0.2658, 0], ["S", "2b", 0, 0.7727, 0.5], ["S", "4c", 0.25, 0.2785, 0.7402]], "relaxed_in": "r²SCAN", "starting_structure": "a calculated one from the Open Quantum Materials Database"}, "values": {"net_doping_per_cm3": [1e+18, 1e+19, 1e+20, 1e+21], "seebeck_coefficient_microvolt_per_K": {"300 K": [-331, -150, -47, null], "600 K": [-427, -236, -99, null], "900 K": [-496, -303, -148, null]}, "seebeck_coefficient_with_scattering_by_density_of_states_microvolt_per_K": {"300 K": [-278, -107, -10, null], "600 K": [-366, -177, -30, null], "900 K": [-418, -225, -60, null]}, "seebeck_coefficient_by_axis_microvolt_per_K": {"best conducting": {"300 K": [-330, -150, -46, null], "600 K": [-426, -236, -97, null], "900 K": [-494, -301, -146, null]}, "second": {"300 K": [-332, -151, -47, null], "600 K": [-428, -237, -97, null], "900 K": [-495, -302, -145, null]}, "third": {"300 K": [-330, -150, -47, null], "600 K": [-426, -236, -104, null], "900 K": [-499, -306, -154, null]}}, "conductivity_over_relaxation_time_1e18_per_ohm_m_s": {"300 K": [0.096, 0.93, 7.6, null], "600 K": [0.088, 0.86, 7.4, null], "900 K": [0.08, 0.79, 7.0, null]}, "conductivity_over_relaxation_time_by_axis_1e18_per_ohm_m_s": {"best conducting": {"300 K": [0.1, 1.0, 8.3, null], "600 K": [0.095, 0.93, 7.9, null], "900 K": [0.087, 0.85, 7.5, null]}, "second": {"300 K": [0.096, 0.94, 7.9, null], "600 K": [0.09, 0.88, 7.6, null], "900 K": [0.082, 0.81, 7.1, null]}, "third": {"300 K": [0.086, 0.83, 6.7, null], "600 K": [0.079, 0.77, 6.6, null], "900 K": [0.073, 0.71, 6.4, null]}}, "undoped_seebeck_coefficient_microvolt_per_K": {"900 K": -677}, "undoped_seebeck_coefficient_with_scattering_by_density_of_states_microvolt_per_K": {"900 K": -884}, "undoped_seebeck_coefficient_by_axis_microvolt_per_K": {"best conducting": {"900 K": -622}, "second": {"900 K": -673}, "third": {"900 K": -753}}, "undoped_conductivity_over_relaxation_time_1e18_per_ohm_m_s": {"900 K": 0.00034}, "undoped_conductivity_over_relaxation_time_by_axis_1e18_per_ohm_m_s": {"best conducting": {"900 K": 0.00037}, "second": {"900 K": 0.00034}, "third": {"900 K": 0.00029}}, "undoped_carriers_of_each_sign_per_cm3": {"900 K": 3600000000000000.0}, "fermi_level_above_the_conduction_band_bottom_eV": {"300 K": [-0.03, 0.05, 0.24, null], "600 K": [-0.12, 0.01, 0.22, null], "900 K": [-0.24, -0.06, 0.19, null]}, "conductivity_mass_in_electron_masses": {"300 K": [0.29, 0.3, 0.37, null], "600 K": [0.32, 0.33, 0.38, null], "900 K": [0.35, 0.36, 0.4, null]}, "seebeck_mass_in_electron_masses": {"300 K": [0.28, 0.28, 0.34, null], "600 K": [0.3, 0.3, 0.38, null], "900 K": [0.34, 0.35, 0.43, null]}, "highest_power_factor_over_relaxation_time_1e10_W_per_m_K2_s": {"300 K": 3.0, "600 K": 10, "900 K": 20}, "doping_at_that_power_factor_per_cm3": {"300 K": 4e+20, "600 K": 4e+20, "900 K": 4e+20}, "seebeck_coefficient_at_that_power_factor_microvolt_per_K": {"300 K": -37, "600 K": -65, "900 K": -91}, "with_a_coefficient_of_at_least_100_microvolt_per_K": {"highest_power_factor_over_relaxation_time_1e10_W_per_m_K2_s": {"300 K": 2.1, "600 K": 7.2, "900 K": 20}, "doping_at_that_power_factor_per_cm3": {"300 K": 1e+19, "600 K": 1e+20, "900 K": 3e+20}, "seebeck_coefficient_at_that_power_factor_microvolt_per_K": {"300 K": -132, "600 K": -100, "900 K": -101}}, "gap_of_these_bands_eV": 1.61}, "ground_state": {"method": "r²SCAN", "program": "dft", "energy_above_hull_meV_per_atom": 46, "magnetic_order": "none"}, "notes_on_the_results": {"notes": ["The bands have a gap of 1.61 eV, against a gap of 1.62 eV without spin–orbit coupling.", "Within 0.3 eV of their bottom, the conduction bands have minima at Γ (one valley) and at the zone-boundary point k = (1, 0, 0) (one valley, 0.29 eV higher). Here k is in the reciprocal axes of the conventional cell. Valleys with a barrier of under 15 meV between them count as one.", "The undoped values hang on the gap, and the coefficient above all on the assumption that electrons and holes have the same relaxation time. At 900 K they hold only for a perfect crystal, since a real one's defects can outnumber so few carriers. At 900 K the coefficient can be tens of μV/K off, since the sums count no state over 18 kT from the Fermi level. At 300 and 600 K the gap is too wide for the sums to give them.", "A null Seebeck coefficient at one doping is where the Fermi level would lie over 0.5 eV beyond the gap, which wasn't calculated.", "The highest power factor is sought among the dopings of 10¹⁷ to 10²¹ per cm³ that give the coefficient the carriers' own sign, and leave the Fermi level within 0.5 eV of the gap. At 300, 600 and 900 K its coefficient is under 100 μV/K in size, so the carriers' own conduction of heat would leave a poor thermoelectric."]}, "run_times": {"this_property": ["r²SCAN+SOC single point with band energies, 3 runs (8 atoms, 60 k-points): from 16 s (bands at 64 k-points) to 28 s (bands at 144 k-points) on 16 vCPUs (AMD EPYC), summing to 63 s.", "BoltzTraP2, band interpolation and Boltzmann transport (8 atoms, 16 bands, 252 irreducible k-points): 9 s on 4 vCPUs (AMD EPYC).", "BoltzTraP2, band interpolation and search for valleys (8 atoms, 16 bands, 252 irreducible k-points): 5 s on 4 vCPUs (AMD EPYC).", "Together these used 18 vCPU-minutes."]}}